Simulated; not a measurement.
{"formula": "Ca3PdSn3Bi2", "space_group": "P-62m", "property": "band gap", "method": {"name": "HSE06, without phonons or spin–orbit coupling, but for the values that name the coupling", "program": "dft", "known_error": "In our tests HSE06 closed several narrow gaps, of up to 0.3 eV, and an optical one of 0.75 eV. A zero can also be false where the real crystal has a lower symmetry."}, "structure": {"cell": {"a": 8.045, "c": 4.402}, "sites": [["Ca", "3f", 0.3852, 0, 0], ["Pd", "1a", 0, 0, 0], ["Sn", "3g", 0.7758, 0, 0.5], ["Bi", "2d", "1/3", "2/3", 0.5]], "relaxed_in": "r²SCAN+rVV10", "starting_structure": "a calculated one from the Alexandria database"}, "values": {"band_gap_eV": 0.0, "band_gap_with_spin_orbit_eV": 0.0}, "ground_state": {"method": "r²SCAN+rVV10", "program": "dft", "energy_above_hull_meV_per_atom": 57, "band_gap_eV": 0.0, "band_gap_with_spin_orbit_eV": 0.0, "magnetic_order": "none"}, "notes_on_the_results": {"notes": ["When HSE06 is made self-consistent with spin–orbit coupling, there is still no gap."]}, "run_times": {"this_property": ["HSE06 single point with band energies (9 atoms, 96 k-points, bands at 7 k-points): 39 s on 16 vCPUs (AMD EPYC).", "r²SCAN+SOC single point with band energies (9 atoms, 128 k-points, with a search for the band edges over many further k-points): 18 s on 16 vCPUs (AMD EPYC).", "HSE06+SOC single point with band energies (9 atoms, 96 k-points, bands at 4 k-points): 5.0 min on 32 vCPUs (AMD EPYC).", "r²SCAN single point, 2 runs (9 atoms): 9 s (45 k-points) and 18 s (396 k-points) on 4 vCPUs (AMD EPYC).", "r²SCAN single point with band energies (9 atoms, 225 k-points, bands at 98 k-points): 15 s on 16 vCPUs (AMD EPYC).", "Together these used 3.0 vCPU-hours."]}}